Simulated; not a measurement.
{"formula": "Ca2PdZn3Al4", "space_group": "P-4m2", "property": "plasma frequency and Fermi velocity", "method": {"name": "r²SCAN", "program": "The DFT code and BoltzTraP2 26.3.1", "known_error": "In our tests on 28 metals, its plasma frequencies missed the measured ones by 13% in the median and were mostly too high, most of all in the magnets Fe and FeSn, at 1.7 and 2.6 times the measured."}, "notes": ["BoltzTraP2 interpolated the bands from 693 irreducible k-points. The sums over the Fermi surface are at 300 K, without spin–orbit coupling. The plasma frequency is Drude's, unscreened. All electrons are taken to have one mean free path λ, which isn't calculated. Correlations that make electrons heavier are left out."], "values": {"plasma_frequency_eV": 5.76, "rms_fermi_velocity_1e5_m_per_s": 7.82, "resistivity_times_mean_free_path_1e-16_ohm_m2": 12.0, "lowest_plasma_frequency_eV": 5.18, "highest_plasma_frequency_eV": 6.02, "resistivity_times_mean_free_path_along_best_axis_1e-16_ohm_m2": 10.8, "resistivity_times_mean_free_path_along_worst_axis_1e-16_ohm_m2": 15.3}, "structure": {"cell": {"a": 4.174, "c": 10.95}, "sites": [["Ca", "2g", 0, 0.5, 0.2477], ["Pd", "1a", 0, 0, 0], ["Zn", "1b", 0.5, 0.5, 0], ["Zn", "2g", 0, 0.5, 0.6409], ["Al", "1c", 0.5, 0.5, 0.5], ["Al", "1d", 0, 0, 0.5], ["Al", "2g", 0, 0.5, 0.8716]], "relaxed_in": "r²SCAN", "starting_structure": "a calculated one from the Alexandria database"}, "ground_state": {"method": "r²SCAN", "program": "dft", "energy_above_hull_meV_per_atom": 71, "magnetic_order": "none"}, "notes_on_the_results": {"notes": ["The plasma frequency is 6.02 eV in the ab plane and 5.18 along c, with a root mean square of 5.76. On their own k-mesh, these sums have 0.40 states per eV and atom at the Fermi level.", "The resistivity times λ is 10.8 × 10⁻¹⁶ Ω m² in the ab plane and 15.3 along c, with a harmonic mean of 12.0."]}, "run_times": {"this_property": ["r²SCAN single point with band energies (10 atoms, 256 k-points, bands at 50 k-points): 22 s on 4 vCPUs (AMD EPYC).", "r²SCAN single point with band energies, 6 runs (10 atoms, 256 k-points): from 10 s (bands at 276 k-points) to 20 s (bands at 693 k-points) on 16 vCPUs (AMD EPYC), summing to 87 s.", "BoltzTraP2, band interpolation and Boltzmann transport, 4 runs (10 atoms, 7 bands): from 8 s (50 irreducible k-points) to 11 s (693 irreducible k-points) on 4 vCPUs (Intel Xeon), summing to 37 s.", "Together these used 27 vCPU-minutes."]}}